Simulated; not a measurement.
{"formula": "ZrTi5Al3", "space_group": "P6_3/mcm", "property": "electric field gradients and quadrupole couplings", "method": {"name": "r²SCAN", "program": "dft", "known_error": "In our tests on 74 crystals, none a known magnet or with a U, 83 quadrupole couplings lay typically 10% from the measured ones, but small ones can be far off, and in four salts with nearly degenerate d orbitals Fe's Mössbauer splittings were mostly 1.6 to 3 times too large."}, "notes": ["The gradients are for atoms at rest. Vzz is the tensor's principal value of largest size. A coupling is the size of eQVzz/h, for the isotope's tabulated quadrupole moment Q (Stone, IAEA, INDC(NDS)-0833, 2021). A site's number counts its element's sites in the structure's order.", "The gradients are those of the magnetic state, whose order, uneven filling of the orbitals or slight distortion can give a site a gradient or an asymmetry that the structure's symmetry forbids. Where it makes a site's atoms differ, the largest is given. An NQR line leaves out the hyperfine field of that order, which would split it."], "caution": "Some of these results are doubtful; see the notes after them.", "structure": {"cell": {"a": 7.973, "c": 5.638}, "sites": [["Zr", "2b", 0, 0, 0], ["Ti", "4d", "1/3", "2/3", 0], ["Ti", "6g", 0.3378, 0, 0.25], ["Al", "6g", 0.6644, 0, 0.25]], "relaxed_in": "r²SCAN", "starting_structure": "a calculated one from the Alexandria database"}, "values": {"sites": {"Zr": {"Vzz_1e21_V_per_m2": 7.19, "asymmetry": 0.0, "isotope": "91Zr", "quadrupole_coupling_size_MHz": 30.6, "highest_NQR_line_MHz": 9.18}, "Ti1": {"Vzz_1e21_V_per_m2": -1.26, "asymmetry": 0.0, "isotope": "49Ti", "quadrupole_coupling_size_MHz": 7.51, "highest_NQR_line_MHz": 1.61}, "Ti2": {"Vzz_1e21_V_per_m2": 2.79, "asymmetry": 0.63, "isotope": "49Ti", "quadrupole_coupling_size_MHz": 16.6, "highest_NQR_line_MHz": 3.42}, "Al": {"Vzz_1e21_V_per_m2": 0.97, "asymmetry": 0.83, "Vzz_axis": "along c (towards a neighbouring Ti)", "isotope": "27Al", "quadrupole_coupling_size_MHz": 3.42, "highest_NQR_line_MHz": 0.93}}}, "ground_state": {"method": "r²SCAN", "program": "dft", "energy_above_hull_meV_per_atom": 34, "magnetic_order": "antiferromagnetic"}, "notes_on_the_results": {"notes": ["By Löwdin's projections, Al's p orbital along the axis of Vzz holds 0.88 electrons, and the two across it 0.93 each on average. These counts move charge from anions to cations, so they compare only between sites with like neighbours, and to about 0.03 electron. In our tests an imbalance of under 0.2 electron followed the gradient poorly.", "At Zr, Ti1 and Ti2, a coarser mesh of k-points may change the gradient by up to a quarter, or by 0.04 × 10²¹ V/m² where it is small.", "Where the asymmetry is near 1, Vzz's sign and axis say little.", "The remaining notes are on the crystal's structure and ground state.", "DFT often gives a metal weak moments that the real one lacks, so this one's may not be real."]}, "run_times": {"this_property": ["r²SCAN single point with electric field gradients, 2 runs (18 atoms, spin-polarised): 73 s (441 k-points) and 76 s (704 k-points) on 16 vCPUs.", "r²SCAN single point (18 atoms, 441 k-points, spin-polarised): 76 s on 16 vCPUs (AMD EPYC).", "Together these used 60 vCPU-minutes."]}}